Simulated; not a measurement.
{"formula": "CuAl0.5Ga0.5S2", "space_group": "I-42d", "property": "random alloy", "of": {"alloy": "CuAl1-xGaxS2", "x": 0.5}, "method": {"name": "r²SCAN on a special quasirandom cell of 128 atoms, at 0 K and without the entropy of mixing; the gap is HSE06's without spin–orbit coupling, self-consistent on one k-point, plus what a dense mesh adds in the end members, and with degenerate band edges averaged", "program": "The DFT code, and icet 4.0 for the arrangement", "known_error": "In our tests on 14 alloys of tetrahedral semiconductors, the gap (with spin–orbit coupling, where that was calculated) was on average 0.2 eV narrower than the measured one (mostly at low temperature); outside the nitrides the bowing was on average 0.1 eV off, and usually too small; and six alloys' interaction parameters lay on average 0.03 eV from those fitted to phase diagrams, usually above."}, "notes": ["The distances are means over each shared site's 4 nearest atoms.", "The formation energy is relative to fcc Cu, fcc Al, α-Ga and orthorhombic S₈."], "values": {"band_gap_eV": 2.56, "band_gap_with_spin_orbit_eV": 2.55, "gap_type": "direct", "valence_top_at": "Γ", "conduction_bottom_at": "Γ", "bowing_at_this_x_eV": 0.39, "end_members_gaps_in_this_structure_eV": {"CuAlS2": 3.16, "CuGaS2": 2.15}, "mixing_energy_meV_per_atom": 0.7, "interaction_parameter_eV_per_shared_site": 0.011, "formation_energy_eV_per_atom": -0.841, "density_g_per_cm3": 3.96, "volume_Å3_per_atom": 18.47, "volume_above_vegards_law_percent": 0.0, "mean_nearest_neighbour_distances_Å": {"Al–S": 2.27, "Ga–S": 2.29}}, "structure": {"cell": {"a": 5.307, "c": 10.493}, "sites": [["Cu", "4a", 0, 0, 0], [{"Al": 0.5, "Ga": 0.5}, "4b", 0, 0, 0.5], ["S", "8d", 0.2534, 0.25, 0.125]], "relaxed_in": "r²SCAN", "starting_structure": "one between the relaxed CuAlS2 and CuGaS2, both begun in the structure of CuAlS2, which is a measured one from the Crystallography Open Database"}, "ground_state": {"method": "r²SCAN", "program": "dft", "energy_above_hull_meV_per_atom": 1}, "notes_on_the_results": {"notes": ["The structure is the supercell's average, in CuAlS2's symmetry, and the atoms lie up to 0.03 Å from its sites. A learned potential took the relaxation's first steps, and DFT finished it.", "Another structure of this formula, one from the Materials Project in space group I-4, lies 1 meV per atom above the crystal, which counts as a tie, and has nearly the same volume."]}, "run_times": {"this_property": ["r²SCAN single point, 6 runs (8 atoms): from 7 s to 13 s (both of those: 128 k-points) on 4 vCPUs (AMD EPYC), summing to 59 s.", "r²SCAN relaxation, 2 runs (8 atoms, 75 k-points, 4 steps): 9 to 10 s each on 4 vCPUs (AMD EPYC).", "r²SCAN relaxation (128 atoms, 2×2×2 k-mesh, 3 steps): 1.7 min on 16 vCPUs (AMD EPYC).", "r²SCAN single point with band energies, 6 runs (8 atoms): from 6 s (75 k-points, bands at 11 k-points) to 14 s (75 k-points, bands at 61 k-points) on 4 vCPUs (AMD EPYC), summing to 53 s.", "r²SCAN single point with band energies (128 atoms, 1 k-point, bands at 1 k-point): 30 s on 16 vCPUs (AMD EPYC).", "The learned potential PET-MAD, first guess at the structure, which DFT may not use (8 atoms): 11 s on 4 vCPUs (Intel Xeon).", "The learned potential PET-MAD, relaxations of the shaken end members, with the choice of their supercell (128 atoms): 52 s on 4 vCPUs (Intel Xeon).", "HSE06 single point with band energies, 4 runs (8 atoms, bands at 2 k-points): from 13 s (75 k-points) to 32 s (5×5×5 k-mesh) on 16 vCPUs (AMD EPYC), summing to 90 s.", "icet and the learned potential PET-MAD, search for a special quasirandom structure, and its relaxation to start DFT from (128 atoms): 38 s on 4 vCPUs (Intel Xeon).", "r²SCAN+SOC single point with band energies, 2 runs (8 atoms, 16 k-points, bands at 2 k-points): 15 to 19 s each on 4 vCPUs (AMD EPYC).", "HSE06 single point with unfolded bands (128 atoms, 1 k-point, bands at 1 k-point): 21 min on 32 vCPUs (AMD EPYC).", "Together these used 13 vCPU-hours.", "Its runs, timed or not, include those on its pure end members."]}}